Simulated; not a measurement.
{"formula": "Sr3CeNp2N6", "space_group": "C2/m", "property": "Bader charges", "method": {"name": "r²SCAN, with Bader's analysis of the density", "program": "our DFT code", "known_error": "In our tests on over 100 crystals, our DFT code's and VASP's mean charges of an element differed by 0.01 e in the median, and by about 0.3 e at most, in perchlorates, where our DFT code's match a calculation with all the electrons."}, "notes": ["A Bader charge is not an oxidation state: in a salt it's usually smaller, and in an alloy it also counts how the atoms share the space.", "Our own script averages the atoms' charges, and gives any maximum of the density on a bond between two like atoms of a non-metal or metalloid to those atoms.", "The values leave out spin–orbit coupling.", "The remaining notes are on the crystal's structure and ground state.", "A partly filled 5f shell has several states in r²SCAN, and a calculation can end in one that is up to 0.1 eV per atom above the lowest, with another gap and another ranking of the magnetic orders.", "The ground state's moments on neptunium are the spins alone, without the orbital moments that spin–orbit coupling brings. The real moments on neptunium, and their order, may be quite different, or they may vanish.", "r²SCAN puts the filled 5f levels of neptunium too high and the empty ones too low, so the real gap may be much wider than r²SCAN's.", "The ground state's two gaps alone don't show whether spin–orbit coupling has inverted the bands.", "With spin–orbit coupling a gap in r²SCAN is usually too narrow, unless the bands are inverted, so it needn't be nearer the real one than the gap without.", "r²SCAN can choose the wrong magnetic order, or give one to a crystal that really has none."], "structure": {"cell": {"a": 15.858, "b": 3.615, "c": 7.286, "beta": 103.98}, "sites": [["Sr", "2a", 0, 0, 0], ["Sr", "4i", 0.3333, 0, 0.6668], ["Ce", "2c", 0, 0, 0.5], ["Np", "4i", 0.3331, 0, 0.1664], ["N", "4i", 0.1584, 0, 0.6114], ["N", "4i", 0.1775, 0, 0.058], ["N", "4i", 0.488, 0, 0.2708]], "relaxed_in": "r²SCAN", "starting_structure": "a calculated one from the Alexandria database"}, "values": {"mean_charges_e": {"Sr": 1.42, "Ce": 1.97, "Np": 2.09, "N": -1.74}, "mean_basin_volumes_Å3": {"Sr": 17.5, "Ce": 17.1, "Np": 17.6, "N": 16.3}}, "ground_state": {"method": "r²SCAN", "program": "our DFT code", "energy_above_hull_meV_per_atom": 3, "magnetic_order": "antiferromagnetic"}, "notes_on_the_results": {"notes": ["The remaining notes are on the crystal's structure and ground state.", "Against the structure on which the magnetic orders were first compared, the lowest one's relaxation shifts atoms by up to 0.05 Å."]}, "run_times": {"this_property": ["Our DFT code, r²SCAN single point with Bader charges, with its SCF unconverged (24 atoms, 96 k-points, spin-polarised): 1.9 min on 16 vCPUs (AMD EPYC).", "Our DFT code, r²SCAN single point with Bader charges (24 atoms, 96 k-points, spin-polarised): 25 min on 16 vCPUs (Intel Xeon).", "Together these used 7.1 vCPU-hours."]}}